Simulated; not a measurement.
{"formula": "Tl3Cu2MgF9", "space_group": "P4/mmm", "property": "relaxed structure and formation energy", "method": {"name": "r²SCAN", "program": "our DFT code", "known_error": "On oxides and halides in our tests, it missed measured formation enthalpies by 0.07 eV per atom and volumes by 1% on average. Its competing phases and elements may have used any of our builds. Put on one zero, their energies agreed within 0.13 meV per atom in nine of ten, but about one magnetic run in fifty ended in another state."}, "notes": ["A learned potential took the relaxation's first steps, and DFT finished it. No distortion of lower symmetry was looked for, except any that an order of spins or orbitals brings, so the crystal may be unstable against one.", "The values with spin–orbit coupling rest on a further run, with no atom moved and the spins started along c. All the others leave it out. In our tests on six compounds, our DFT code and VASP differed by 0.01 eV per atom on average in the coupling's effect on the formation energy.", "The hull is built from a list of measured and predicted phases of these elements, in the same method. Most of those were relaxed by a learned potential and then loosely by DFT, which in a few left the potential's cell as it was.", "In our tests the cohesive energies of 22 transition metals missed by 0.4 eV per atom on average, and a compound carries its elements' errors in proportion.", "Without spin–orbit coupling, which lowers free atoms of Tl, Pb, Bi and Po, the cohesive energy is too high.", "The states at the Fermi level are averaged over about 0.1 eV.", "A label such as Tl1 counts that element's sites, in the structure's order.", "The formation energy is relative to hcp Tl, fcc Cu, hcp Mg and F₂ molecules.", "Our list of phases has no other structure of this formula, so none was compared.", "Without a U, r²SCAN can turn an insulating oxide or halide with moments into a metal.", "r²SCAN can give a metal moments that are too large, or that the real one lacks, and can choose the wrong order."], "caution": "Some of these results are doubtful; see the notes after them.", "values": {"formation_energy_eV_per_atom": -2.266, "energy_above_hull_meV_per_atom": 30, "cohesive_energy_eV_per_atom": 3.84, "band_gap_eV": 0.0, "states_at_fermi_level_per_eV_per_atom": 0.11, "unenhanced_sommerfeld_coefficient_mJ_per_K2_per_mol_of_atoms": 0.27, "density_g_per_cm3": 7.59, "volume_Å3_per_atom": 13.65, "magnetic_order": "ferromagnetic", "kind_of_order_is_decided_in_this_method": false, "net_moment_μB_per_formula_unit": 2.0, "formation_energy_with_spin_orbit_eV_per_atom": -2.227, "band_gap_with_spin_orbit_eV": 0.0, "states_at_fermi_level_with_spin_orbit_per_eV_per_atom": 0.12, "dimensions_of_bonding": 3, "is_polar": false, "nearest_neighbours_Å": {"Cu–F": 2.04, "Mg–F": 2.04, "Tl–F": 2.88}, "neighbours": {"Tl1 and Tl2": "12 F at 2.88 to 2.90 Å [TlF₁₂ cuboctahedron]", "Cu": "6 F (4 at 2.04, 1 at 2.05 and 1 at 2.08 Å) [CuF₆ octahedron]", "Mg": "6 F at 2.04 Å [MgF₆ octahedron]", "F1 and F4": "2 Cu at 2.04 to 2.05 Å (180° apart) and 4 Tl at 2.88 to 2.89 Å", "F2": "2 Mg at 2.04 Å (180° apart) and 4 Tl at 2.90 Å", "F3": "1 Mg at 2.04 Å, 1 Cu at 2.08 Å and 4 Tl at 2.88 Å"}, "shortest_distances_of_other_pairs_Å": {"Tl–Cu": 3.53, "Tl–Mg": 3.55}, "lowest_mixture_of_other_formulas": [{"formula": "TlCuF3", "space_group": "I4/mcm", "share_of_atoms": 0.667, "formation_energy_eV_per_atom": -1.91, "structure_is_from": "our own calculations"}, {"formula": "TlMgF3", "space_group": "Pm-3m", "share_of_atoms": 0.333, "formation_energy_eV_per_atom": -3.069, "structure_is_from": "the Materials Project"}], "energy_above_that_mixture_meV_per_atom": 30}, "structure": {"cell": {"a": 4.074, "c": 12.335}, "sites": [["Tl", "1a", 0, 0, 0], ["Tl", "2g", 0, 0, 0.3323], ["Cu", "2h", 0.5, 0.5, 0.1664], ["Mg", "1d", 0.5, 0.5, 0.5], ["F", "1c", 0.5, 0.5, 0], ["F", "2e", 0, 0.5, 0.5], ["F", "2h", 0.5, 0.5, 0.3349], ["F", "4i", 0, 0.5, 0.1659]], "relaxed_in": "r²SCAN", "before_relaxation": {"source": "a calculated one, made by putting other elements into a structure from the Materials Project or the Crystallography Open Database and relaxing it with the learned potential PET-OMat", "space_group": "P4/mmm", "cell": {"a": 4.15, "c": 12.482}, "sites": [["Tl", "1a", 0, 0, 0], ["Tl", "2g", 0, 0, 0.3312], ["Cu", "2h", 0.5, 0.5, 0.1661], ["Mg", "1d", 0.5, 0.5, 0.5], ["F", "1c", 0.5, 0.5, 0], ["F", "2e", 0, 0.5, 0.5], ["F", "2h", 0.5, 0.5, 0.3347], ["F", "4i", 0, 0.5, 0.1653]]}}, "notes_on_the_results": {"notes": ["Through its 12 F, Tl1 shares faces with 6 Tl and 8 Cu, and corners with 12 Tl. Through its 12 F, Tl2 shares faces with 6 Tl, 4 Cu and 4 Mg, and corners with 12 Tl. Through its 6 F, Cu shares faces with 8 Tl, and corners with 5 Cu (Cu–F–Cu 180°) and 1 Mg. Through its 6 F, Mg shares faces with 8 Tl, and corners with 2 Cu and 4 Mg (Mg–F–Mg 180°).", "The magnetic order is undecided, since the lowest states are too close to rank with confidence.", "The Cu ions lie on a symmetry axis and, by a rough count from the net moment, may have their d level partly filled, and no run started from a Jahn–Teller distortion that alternates from ion to ion. So r²SCAN could have missed a gap that needs such a distortion, or an order of the orbitals or charges.", "Its Fermi level lies about 1.1 eV below a gap of about 2.7 eV, with 2 holes between them for every 15 atoms."]}, "run_times": {"relaxation_and_ground_state": ["The learned potential PET-MAD, first guess at the structure, which DFT may not use (15 atoms): 12 s on 4 vCPUs (Intel Xeon).", "Our DFT code, r²SCAN single point, 4 runs (15 atoms): from 11 s (128 k-points, light settings) to 26 s (128 k-points, spin-polarised, light settings) on 4 vCPUs (Intel Xeon), summing to 69 s.", "Our DFT code, r²SCAN single point, 11 runs (spin-polarised, light settings): from 5 s to 24 s (both of those: 30 atoms, 64 k-points) on 16 vCPUs, summing to 1.8 min.", "Our DFT code, r²SCAN relaxation, 4 runs (spin-polarised): from 13 s (15 atoms, 432 k-points, 5 steps) to 19 s (15 atoms, 484 k-points, 2 steps) on 16 vCPUs, summing to 63 s.", "Our DFT code, r²SCAN single point with band energies, 3 runs (15 atoms, 484 k-points, spin-polarised): from 8 s (bands at 39 k-points) to 17 s (bands at 17 k-points) on 16 vCPUs, summing to 38 s.", "Our DFT code, r²SCAN single point with density of states (15 atoms, 147 k-points, 1,176-point k-mesh for the density of states, spin-polarised): 7 s on 16 vCPUs (AMD EPYC).", "Our DFT code, r²SCAN+SOC single point with density of states (15 atoms, 147 k-points, 1,176-point k-mesh for the density of states): 67 s on 16 vCPUs (Intel Xeon).", "Together these used 81 vCPU-minutes."]}}